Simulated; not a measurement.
{"formula": "Ca9CdO10", "space_group": "C2/m", "property": "point defect", "of": {"defect": "In on Cd's site"}, "method": {"name": "HSE06 supercell at one k-point, with the atoms held where r²SCAN left them after a search in PBEsol, and corrected for its size", "program": "VASP 6.6.1, with our DFT code for the band gap and the permittivities, and pydefect 0.10.1 for the correction"}, "notes": ["Charges from +1 to −1 were calculated, in a supercell of 60 atoms whose images lie 9.6 Å apart. There, at one mean-value k-point, away from Γ, VASP relaxed eleven defect structures with PBEsol, and then, with r²SCAN, the best at each charge that the defect held. A relaxation stops, often at its first step in the second functional, once it is predicted to gain under 4 meV more in the first or 8 meV in the second, and that gain is counted. One that runs out of steps may have up to 50 meV left. The size correction (after Kumagai and Oba) uses a static permittivity of 14.3.", "Only the nearest neighbours are listed, so longer bonds may be left out.", "The remaining notes are on the crystal's structure and ground state.", "The gap in r²SCAN is typically 20 to 30% too narrow, by our tests."], "caution": "Some of these results are doubtful; see the notes after them.", "structure": {"cell": {"a": 5.859, "b": 16.909, "c": 5.859, "beta": 109.48}, "sites": [["Ca", "2a", 0, 0, 0], ["Ca", "4g", 0, 0.2006, 0], ["Ca", "4g", 0, 0.4008, 0], ["Ca", "4h", 0, 0.0994, 0.5], ["Ca", "4h", 0, 0.301, 0.5], ["Cd", "2d", 0, 0.5, 0.5], ["O", "4i", 0.2477, 0, 0.7522], ["O", "8j", 0.2481, 0.1006, 0.248], ["O", "8j", 0.2501, 0.1998, 0.75]], "relaxed_in": "r²SCAN", "starting_structure": "a guess, made by putting other elements into another crystal's structure, and relaxing or resizing it with learned potentials"}, "values": {"host_band_gap_eV": 5.09, "stable_charges": [1, -1], "transition_levels": [{"charges": "+1/-1", "above_valence_band_eV": 4.21, "below_conduction_band_eV": 0.88}]}, "ground_state": {"method": "r²SCAN", "program": "our DFT code", "energy_above_hull_meV_per_atom": 0, "magnetic_order": "none"}, "notes_on_the_results": {"notes": ["VASP then ran HSE06 on three of the defect's structures and on the perfect cell, with the atoms held. Those are the states that were stable in r²SCAN or might become so, and the hybrid hasn't tested any other charge. The valence-band top is the perfect cell's highest level, moved by r²SCAN's step from its k-point to the true top, and the gap of 5.1 eV is HSE06's by our DFT code.", "As the Fermi level rises through the gap, the defect's charge goes from +1 to −1. (+1/−1) lies 4.21 eV above the valence-band top and 0.88 eV below the conduction-band bottom. It takes more than one electron at once (negative U), and there the charge 0 lies 0.23 eV higher.", "Counting from the valence-band top, the study from r²SCAN's energies, in the same gap, has (+1/0) at 3.78 eV; (0/−1) unsettled at 4.58 eV. That study's energy at a charge of 0 isn't plain r²SCAN's, whose self-interaction tends to spread a carrier. The trapped electron's energy is taken from its orbital, as calculated in the same structure without that carrier. Not all of that study's levels are settled.", "At a charge of +1, it has 6 O at 2.27 to 2.30 Å, where Cd had 6 O at 2.41 Å. At a charge of −1, it has 6 O at 2.56 to 2.62 Å, where Cd had 6 O at 2.41 Å.", "With self-interaction taken out, the study in r²SCAN traps an electron 1.31 eV from the conduction-band bottom, at a charge of 0. Methods can differ by half an eV or more on such a carrier, even on one structure.", "HSE06 often makes so wide a gap too narrow, by a few tenths of an eV or, in the widest, by over 2 eV, so levels may lie further from one edge or both than is given, and one just inside the true gap may be missed."], "on_the_method": {"known_error": "Twenty donors' levels were 0.13 eV from measured ones on average, but the eight deeper than 0.1 eV were 0.3 off and the worst 1.2."}}, "run_times": {"this_property": ["Our DFT code, r²SCAN single point (20 atoms, 40 k-points): 22 s on 4 vCPUs (Intel Xeon).", "Our DFT code, HSE06 single point with band energies (20 atoms, 24 k-points, bands at 4 k-points): 3.2 min on 16 vCPUs (Intel Xeon).", "Our DFT code, r²SCAN single point with band energies (20 atoms, 75 k-points, bands at 4 k-points): 43 s on 4 vCPUs (Intel Xeon).", "Our DFT code, r²SCAN DFPT Γ-point phonons, permittivity and Born charges with their ground state (20 atoms, 40 k-points, further k-points of its own for the field's response): 29 s on 16 vCPUs (AMD EPYC).", "pydefect, finite-size charge corrections, 16 runs: 1 to 4 s each on 4 vCPUs (AMD EPYC), summing to 47 s.", "Its runs, timed or not, include those on the perfect crystal, and the semilocal search for the defect's structures."]}}